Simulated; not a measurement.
{"formula": "CaZn(SO4)2", "space_group": "P-3", "property": "spin–orbit splittings at the band edges", "method": {"name": "r²SCAN with spin–orbit coupling", "program": "dft", "known_error": "In our tests on 11 semiconductors with no atom heavier than tellurium, r²SCAN's split-off energies were typically 5% under the measured ones (in Carrier and Wei, arXiv:cond-mat/0403409), while its gaps are usually too narrow, and its spin splittings have had only one test against measurement (Sakano et al., arXiv:1205.3005)."}, "notes": ["The bands, and so the gap, were made self-consistent with spin–orbit coupling, with no atom moved.", "The crystal has an inversion, which with time reversal keeps every level twofold, so no band's spins are split.", "The remaining notes are on the crystal's structure and ground state.", "The gap in r²SCAN is typically 20 to 30% too narrow, by our tests."], "structure": {"cell": {"a": 4.957, "c": 6.814}, "sites": [["Ca", "1a", 0, 0, 0], ["Zn", "1b", 0, 0, 0.5], ["S", "2d", "1/3", "2/3", 0.2319], ["O", "2d", "1/3", "2/3", 0.0161], ["O", "6g", 0.1015, 0.3505, 0.3002]], "relaxed_in": "r²SCAN", "starting_structure": "a calculated one from the Alexandria database"}, "values": {"r²SCAN_gap_without_the_coupling_eV": 5.98, "r²SCAN_gap_with_the_coupling_eV": 5.97, "valence_top_at": "A", "conduction_bottom_at": "Γ", "valence_spin_splitting_meV": 0, "valence_spin_splitting_coefficient_α_eV_Å": 0, "conduction_spin_splitting_meV": 0, "conduction_spin_splitting_coefficient_α_eV_Å": 0}, "ground_state": {"method": "r²SCAN", "program": "dft", "energy_above_hull_meV_per_atom": 55, "magnetic_order": "none"}, "notes_on_the_results": {"notes": ["Without the coupling, neither edge is a threefold level that lies clear of the other bands, so no split-off energy is given."]}, "run_times": {"this_property": ["r²SCAN+SOC single point with band energies (12 atoms, 81 k-points, with a search for the band edges over many further k-points): 9 s on 16 vCPUs (AMD EPYC)."]}}